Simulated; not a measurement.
{"molecule": "SnH(OH)2", "what": "The cross section and rate for the ionisation of hydridodihydroxotin by electrons, with its polarisability, in the gas", "formula": "H3O2Sn", "ligands": {"OH": "hydroxo"}, "about": "Each species is calculated as one molecule in vacuum, in its lowest form found. Molecules are chosen to fill series, and some have never been made.", "series": ["The ions of MH(OH)2, in the gas", "The ions of Sn(OH)2X, in the gas", "The ions of SnHX2, in the gas", "The ions of SnHₙ(OH)2, in the gas", "The ions of SnH₃₋ₙ(OH)ₙ, in the gas", "The ions of SnH(OH)ₙ, in the gas"], "method": {"structure": "The lowest form found of the neutral, a doublet, from starts that the learned potential OrbMol-v2 proposed. It was relaxed in ωB97X-D3(BJ), in PySCF.", "cross_section": "The binary-encounter-Bethe (BEB) model of Kim and Rudd (Phys. Rev. A 50, 3954), a formula with no fitted constant, on the binding and kinetic energies of Hartree–Fock orbitals from PySCF 2.15.1. Those are in def2-TZVP. The level with the largest share (94%) of the orbital that ωB97X-D3(BJ)'s ion lacks is moved to ωB97M-V's vertical ionisation energy, as is any that lies above that, and the others keep Hartree–Fock's energies, which are often too deep. The rates depend strongly on those levels, so they're rougher than the peak. It's the total over all the ions that a collision gives, but leaves out excitation followed by autoionisation. Orbitals of like energies are listed together. Atoms beyond Ne have that basis uncontracted, and SBKJC core potentials, after Huo and Kim (Chem. Phys. Lett. 319, 576). Ionisation from those cores is left out.", "on_G₀W₀'s_levels": "The same sum, on ωB97X-D3(BJ)'s orbitals in that basis, with their binding energies from PySCF's G₀W₀ (density-fitted, by analytic continuation), and with no level moved. Each estimates a band of the photoelectron spectrum, without spin–orbit coupling, though beyond about 20 eV a real band often breaks up into satellites. Levels that DFT puts deeper than 40 eV only keep DFT's energies, and are marked so. A level's make-up is Löwdin's, in the free atoms' orbitals. Each spin has levels of its own, which only roughly stand for the ion's multiplets.", "dipole_and_polarisability": "ωB97M-V without its VV10 term, in PySCF, with all electrons in x2c-TZVPPall and diffuse functions. The polarisability is the electronic part alone, from the dipole in small static fields."}, "checks_against_measurements": ["On 13 measured peak cross sections of main-group molecules (etchants, CO2 and halides of Si, Ga, Ge and Sn), BEB on Hartree–Fock's levels is off by a mean of 1.54 Å² (20.6%), and it misses the limits that were set beforehand (20% in values, 50% in their differences, and 85% of those with the right sign). Its mean signed error is -9.8%, and its largest is 3.71 Å². Its differences between related molecules are 38% off, and 10 of the 11 that are clearly not zero have the right sign. On those 13, BEB on G₀W₀'s levels is off by 22.7%, and misses the limits too. On 7 more (alcohols, oxides of nitrogen and C2H2), which are too few to judge, the two are off by 12.5% and 20.6%, or 16.1% and 19.5% with a rough value for SiMe4.", "The rates, and the cross sections away from the peak, aren't checked.", "On 240 measured photoelectron bands up to 20 eV, of 50 small closed-shell molecules with no metal (matched in order), G₀W₀ is off by a mean of 0.24 eV (1.6%) and at most 1.0 eV, which passes the limit of 3% that was set beforehand. On 58 measured first bands of closed shells, many with heavy atoms, G₀W₀ is off by a mean of 0.15 eV (1.3%) and at most 0.5 eV, which passes the limit of 3% that was set beforehand. Radicals' aren't checked.", "On 16 measured polarisabilities (of hydrides, halides, three metallocenes and OsO4), ωB97M-V is off by a mean of 0.31 Å³ (3.6%), which passes the limit of 6% that was set beforehand, as do its trends. It had no case like this one, so this counts as unchecked."], "vertical_ionisation_energy_eV": {"ωB97M-V": 8.65, "PBE0-D3(BJ)": 8.61, "r²SCAN-D4": 8.58, "B2GP-PLYP-D3(BJ)": 8.59, "CCSD(T)": 8.57}, "Hartree–Fock_orbitals_[binding_eV,kinetic_eV,electrons]": [[9.5, 22.2, 1, "moved to the ionisation energy"], [12.4, 34.7, 1], [12.7, 55.6, 1], [13.1, 48.9, 1], [13.3, 56.5, 2], [13.8, 54.3, 2], [14.4, 42.9, 1], [15.1, 43.2, 1], [15.9, 42.6, 1], [17.5, 49.8, 2], [18.7, 37.9, 1], [19.3, 33.2, 1], [35.0, 71.9, 3], [35.5, 71.0, 1], [558.9, 794.5, 4]], "BEB_cross_section_Å²": {"10 eV": 0.158, "12 eV": 0.387, "15 eV": 1.03, "20 eV": 2.6, "30 eV": 4.96, "50 eV": 6.91, "70 eV": 7.41, "100 eV": 7.32, "200 eV": 5.95, "500 eV": 3.57, "1000 eV": 2.18}, "its_peak": {"eV": 78, "Å²": 7.45}, "BEB_rate_coefficient_for_Maxwellian_electrons_m³_per_s": {"kT = 2 eV": {"value": 2.2e-16, "with_the_methods'_highest_and_lowest_ionisation_energies": [2.2e-16, 2.3e-16]}, "kT = 3 eV": {"value": 1.6e-15, "with_the_methods'_highest_and_lowest_ionisation_energies": [1.6e-15, 1.6e-15]}, "kT = 5 eV": {"value": 9.7e-15, "with_the_methods'_highest_and_lowest_ionisation_energies": [9.7e-15, 9.9e-15]}, "kT = 10 eV": {"value": 5e-14, "with_the_methods'_highest_and_lowest_ionisation_energies": [5e-14, 5e-14]}}, "on_G₀W₀'s_levels": {"G₀W₀_levels_[binding_eV,kinetic_eV,electrons,make-up]": [[8.9, 26.9, 1, "36% Sn 5p, 25% O 2p"], [11.3, 57.8, 1, "95% O 2p"], [11.5, 51.1, 1, "79% O 2p"], [11.7, 56.7, 2, "90% O 2p"], [11.9, 51.7, 1, "82% O 2p"], [12.4, 47.4, 1, "75% O 2p"], [12.4, 56.9, 1, "89% O 2p"], [12.9, 41.1, 1, "61% O 2p, 20% Sn 5p"], [14.1, 40.3, 1, "46% O 2p, 22% H 1s"], [14.6, 40.7, 1, "46% O 2p, 24% H 1s"], [16.3, 51.2, 2, "71% O 2p"], [17.5, 34.5, 1, "54% O 2p, 28% Sn 5s"], [17.8, 30.9, 1, "47% O 2p, 35% Sn 5s"], [30.0, 72.5, 3, "75% O 2s"], [30.4, 70.8, 1, "73% O 2s"], [522.5, 793.9, 4, "100% O 1s", "DFT's"]], "BEB_cross_section_Å²": {"10 eV": 0.113, "12 eV": 0.37, "15 eV": 1.38, "20 eV": 3.24, "30 eV": 5.79, "50 eV": 7.92, "70 eV": 8.42, "100 eV": 8.26, "200 eV": 6.67, "500 eV": 3.97, "1000 eV": 2.42}, "its_peak": {"eV": 76, "Å²": 8.44}, "BEB_rate_coefficient_for_Maxwellian_electrons_m³_per_s": {"kT = 2 eV": 2.4e-16, "kT = 3 eV": 1.9e-15, "kT = 5 eV": 1.2e-14, "kT = 10 eV": 5.9e-14}, "agreement": "Its first level, at 8.86 eV, is 2% above ωB97M-V's vertical ionisation energy. Its peak is 13% above that on Hartree–Fock's levels, and its rate at kT = 3 eV is 18% above theirs."}, "in_ωB97M-V": {"dipole_moment_D": 2.52, "mean_polarisability_Å³": 7.72}, "atoms_in_ωB97X-D3(BJ)_Å": "Sn 0.000 0.000 0.000; H 1.087 1.340 -0.201; O 0.201 -0.525 1.879; H 0.136 -1.477 2.003; O 0.717 -1.616 -0.883; H 0.542 -1.686 -1.825", "run_times": ["ωB97X-D3(BJ) relaxations of a neutral species, with its vibrations, and its single points in four functionals and with spin–orbit coupling, and its ions at that structure, its Hartree–Fock orbitals and its dipole in small fields, in PySCF (6 atoms): 487 s on 4 vCPUs (AMD EPYC).", "ωB97X-D3(BJ) single points of a neutral and its cation, with the neutral's Hartree–Fock orbitals and G0W0 levels, in PySCF (6 atoms): 35 s on 4 vCPUs (Intel Xeon)."]}